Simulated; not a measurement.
{"formula": "TaRh2", "space_group": "Pnma", "property": "surface energy and work function", "of": {"face": "(1 0 0)", "termination": "Rh, with Rh at 0.54 Å and Ta at 0.63 Å beneath it as cut"}, "method": {"name": "r²SCAN on a slab", "program": "dft", "known_error": "In our r²SCAN tests, work functions were 0.2 eV too low on average and up to 0.7 (37 faces of 16 crystals), and five elements' mean surface energies within 21% of measurement; compounds' are untested."}, "notes": ["The surface stress is rough: in our test on one face of a metal, it went from 0.8 to 1.9 N/m with the mesh and the thickness.", "The cut breaks 29.6 Rh–Rh (2.74 to 3.13 Å), 23.7 Ta–Rh (2.60 to 2.80 Å) and 5.9 Ta–Ta (3.31 Å) bonds per nm², for the two new faces together.", "The slab is bare and stoichiometric. A learned potential (PET-OMat) chose its cut and starting positions, from which r²SCAN relaxed it. A reconstruction may have been missed, and no other thickness was tried.", "The values leave out spin–orbit coupling."], "caution": "The crystal's structure or ground state is in some doubt; see the notes after the results.", "values": {"surface_energy_J_per_m2": 2.64, "work_function_eV": 4.23, "tensile_surface_stress_averaged_over_directions_N_per_m": 3.3, "outer_atoms_move_out_from_slab_middle_A": {"Rh": -0.16}}, "structure": {"cell": {"a": 5.376, "b": 4.199, "c": 8.035}, "sites": [["Ta", "4c", 0.1759, 0.25, 0.1078], ["Rh", "4c", 0.0593, 0.25, 0.7825], ["Rh", "4c", 0.1594, 0.25, 0.4346]], "relaxed_in": "r²SCAN", "starting_structure": "a calculated one from the Materials Project", "slab": {"atoms": 24, "thickness_A": 10.8, "surface_cell": {"a": 4.2, "b": 8.04, "gamma": 90.0}}}, "ground_state": {"method": "r²SCAN", "program": "dft", "energy_above_hull_meV_per_atom": 12, "magnetic_order": "none"}, "notes_on_the_results": {"notes": ["The remaining notes are on the crystal's structure and ground state.", "The crystal lies 12 meV per atom above another structure of this formula, one from our own calculations in space group I4_1/amd."]}, "run_times": {"this_property": ["The learned potential PET-OMat, first guess at the structure, which DFT may not use (12 atoms): 10 s on 4 vCPUs (Intel Xeon).", "The learned potential PET-OMat, screening and relaxations of candidate slabs, 3 runs (at most 112 atoms): from 30 s (1 face) to 2.2 min (15 faces) on 16 vCPUs (Intel Xeon), summing to 3.3 min.", "r²SCAN relaxation in a fixed cell, 3 runs (cell with vacuum): from 81 s (24 atoms, 45 k-points, 5 steps) to 8.8 min (60 atoms, 21 k-points, 4 steps) on 16 vCPUs, summing to 14 min.", "r²SCAN single point, 6 runs: from 11 s (12 atoms, 1,287 k-points) to 2.9 min (60 atoms, 44 k-points, cell with vacuum) on 16 vCPUs, summing to 4.6 min.", "Together these used 5.8 vCPU-hours.", "These runs were for 3 cuts of its faces together."]}}